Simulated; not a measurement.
{"formula": "SrCoN3", "space_group": "C2/m", "property": "magnetic ordering temperature, exchange couplings and magnons", "method": {"name": "r²SCAN linear response, with a classical Monte Carlo", "program": "The DFT code and UppASD 6.0.2", "known_error": "On insulators it came within a fifth of the measured ordering temperature for 10 of 16 in our first test, but within a quarter for only 3 of 11 in a second, where it gave 0.5 to 5 times the measured one."}, "notes": ["The spins are turned slightly, with all the electrons free to relax, and the energy is mapped on E = −Σ J e·e over pairs of unit vectors, so a positive J favours parallel spins.", "The magnons are from linear spin-wave theory without anisotropy.", "The response is on a k-mesh of 96 points, with 212 empty bands and a smearing of 0.05 eV.", "The Curie–Weiss temperature is much rougher than an ordering temperature, and can have the wrong sign where couplings compete.", "A coupling's neighbours are the number of such pairs that an atom of its first site has, on average.", "With the same couplings, quantum spins S would have mean-field and Curie–Weiss temperatures (S + 1)/S times as large as these classical ones.", "The remaining notes are on the crystal's structure and ground state.", "r²SCAN can choose the wrong magnetic order, or give one to a crystal that really has none."], "caution": "Some of these results are doubtful; see the notes after them.", "structure": {"cell": {"a": 11.33, "b": 4.002, "c": 7.525, "beta": 103.29}, "sites": [["Sr", "4i", 0.1776, 0, 0.2886], ["Co", "4i", 0.4613, 0, 0.3533], ["N", "4i", 0.3534, 0, 0.971], ["N", "4i", 0.3786, 0, 0.5331], ["N", "4i", 0.3968, 0, 0.127]], "relaxed_in": "r²SCAN", "starting_structure": "a calculated one from the Alexandria database"}, "values": {"neel_temperature_K": null, "mean_field_temperature_K": 952, "curie_weiss_temperature_K": -1000, "model_keeps_the_order": true, "magnon_bandwidth_meV": 281, "fastest_magnon_speed_km_per_s": 120, "slowest_magnon_speed_km_per_s": 9.1, "mean_spins_with_what_they_induce_μB": {"Co": 0.62}, "chief_couplings": [{"pair": "Co–Co", "distance_Å": 2.18, "neighbours": 1, "spins": "opposed", "J_meV": -239.0}, {"pair": "Co–Co", "distance_Å": 4.0, "neighbours": 2, "spins": "opposed", "J_meV": -3.2}, {"pair": "Co–Co", "distance_Å": 4.56, "neighbours": 2, "spins": "parallel", "J_meV": -1.7}, {"pair": "Co–Co", "distance_Å": 5.58, "neighbours": 1, "spins": "opposed", "J_meV": -7.8}, {"pair": "Co–Co", "distance_Å": 6.59, "neighbours": 2, "spins": "half opposed", "J_meV": 0.5}]}, "ground_state": {"method": "r²SCAN", "program": "dft", "energy_above_hull_meV_per_atom": 0, "magnetic_order": "antiferromagnetic"}, "notes_on_the_results": {"notes": ["With all its spins parallel, the crystal lies 80 meV per spin above this order in r²SCAN, which is far less than in the model. So its spins don't follow the model, and none of these values can be relied on.", "In this calculation it is an insulator.", "All of one atom's couplings add up to: Co +246 meV. In such a sum each counts as positive where it favours this order. The model fades them out between 7 and 14 Å, and each sum is of the faded ones, though the chief couplings are given whole. In the model, parallel spins lie 253 meV per spin above this order, with the structure held.", "This order isn't quite stable in the model, but cooling it in UppASD finds nothing that is lower by a thousandth of its energy.", "In a classical Monte Carlo (UppASD) it orders at 34 K, against 952 K in mean field. Many other orders have almost the same energy, and the order in which the simulated sample began may only be frozen in, so the Monte Carlo's figure is an upper bound.", "The remaining notes are on the crystal's structure and ground state.", "Without a U, the gap in r²SCAN of a compound with moments on an open d shell can be several times too narrow."]}, "run_times": {"this_property": ["r²SCAN single point (20 atoms, 60 k-points, spin-polarised, light settings): 9 s on 16 vCPUs (AMD EPYC).", "r²SCAN single point with exchange couplings (20 atoms, 96 k-points, spin-polarised): 15 min on 16 vCPUs (AMD EPYC).", "UppASD, classical Heisenberg Monte Carlo temperature scan with the model's ground state and spin waves (4 spins and 272 couplings per cell, supercells of some thousands of spins): 25 s on 16 vCPUs (Intel Xeon).", "Together these used 4.1 vCPU-hours."]}}